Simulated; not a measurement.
{"formula": "Ba2Cu4Zn5", "space_group": "C2/m", "property": "optical response and colour of a metal", "method": {"name": "r²SCAN", "program": "dft", "known_error": "In our tests on 21 metals, its reflectance near 633 nm missed the measured one by 4 percentage points in the median, but by 19 to 28 in copper, TiN and AuAl₂, and in an earlier test by 38 in VN."}, "notes": ["The spectrum is that of independent particles, without local fields or spin–orbit coupling. The free electrons' damping isn't calculated, but taken as 0.1 eV. The transitions between bands are smeared by 0.1 eV, and their lifetimes, which would smooth peaks and dips, are left out.", "A reflectance is a flat surface's at normal incidence, and the colour is that of its mirror reflection in daylight. They and ε are means over polarisations. The film is free-standing and has that mean ε, and the sunlight is AM1.5G. The sphere is far smaller than the wavelength, and a value for a range is a mean over photon energy.", "r²SCAN puts the filled d bands of Cu too high, so any transitions from them begin too low, in a true metal by some tenths of an eV.", "The lowest plasmon is taken as the first energy at which ε₁ rises through zero with an ε₂ under 2, or under 5 if that zero is sharp. The strongest peak of energy loss can lie far higher. Over 8 eV ε₁ often grazes zero, so the plasmon can be many eV wide, and another zero could have counted. Its energy hasn't been tested against measurement."], "structure": {"cell": {"a": 12.959, "b": 5.499, "c": 7.862, "beta": 127.29}, "sites": [["Ba", "4i", 0.27, 0, 0.6944], ["Cu", "4i", 0.2249, 0, 0.0661], ["Cu", "4i", 0.394, 0, 0.4446], ["Zn", "2a", 0, 0, 0], ["Zn", "8j", 0.0529, 0.2537, 0.7699]], "relaxed_in": "r²SCAN", "starting_structure": "a calculated one from the Alexandria database"}, "values": {"unscreened_plasma_energy_of_free_electrons_eV": 3.48, "least_unscreened_plasma_energy_over_polarisations_eV": 3.32, "polarisation_of_plasmon_and_onset": "in the direction in which the crystal conducts best", "lowest_plasmon_eV": 10.3, "interband_onset_eV": null, "reflectance_percent": {"450 nm": 57, "550 nm": 67, "633 nm": 70, "650 nm": 71}, "permittivity_at_633_nm": {"ε1": -12, "ε2": 14}, "interband_ε2": {"0.5 eV": 85, "0.75 eV": 64, "1 eV": 53, "1.25 eV": 34, "1.5 eV": 26, "2 eV": 13, "3 eV": 7.6, "5 eV": 4.0}, "plasmonic_quality_−ε1/ε2_at_633_nm": 0.88, "colour_CIELAB": {"L*": 85, "a*": 0, "b*": 8, "C*": 8}, "sunlight_absorbed_by_an_opaque_piece_percent": 31, "daylight_through_a_10_nm_film_percent": 33, "width_of_hyperbolic_range_eV": 0.0, "absorption_of_a_small_sphere_in_water_um2_per_um3": {"400 to 700 nm": 25, "700 to 1350 nm": 3.8}, "mean_interband_ε2_from_800_to_2500_nm": 50}, "ground_state": {"method": "r²SCAN", "program": "dft", "energy_above_hull_meV_per_atom": 91, "magnetic_order": "none"}, "notes_on_the_results": {"notes": ["The free electrons' plasma energy is 3.48 eV (3.7 along b, 3.4 at 58° from a and 3.3 at 20° from c). The plasmon is given for light polarised in the direction in which the crystal conducts best. With the transitions between bands, the lowest plasmon lies at 10.30 eV, where that polarisation's ε₁ rises through zero and ε₂, with the free electrons' part, is 0.93.", "For light polarised in the direction in which the crystal conducts best, the ε₂ of the transitions between bands is already over 1 at 0.3 eV, the lowest energy that is looked at, so no onset is given. A clear window, in which it stays under 1 just above the plasmon, is looked for only where the plasmon lies under 5 eV.", "At 633 nm, by axis, ε is −15 + 9.9i at 63° from a, −11 + 16i at 26° from c and −10 + 15i along b. Depending on the polarisation, the reflectance runs from 66 to 77%, a contrast of 11 points.", "The absorption of a small sphere of it in water has no strong, clear peak between 0.5 and 5 eV, but rises to 124 μm² per μm³ by 5 eV. The sphere's plasmon needs ε₁ near −3.5 and a small ε₂."]}, "run_times": {"this_property": ["r²SCAN single point with independent-particle optics (11 atoms, 288 k-points, 144-point k-mesh for the optics, 153 bands, k·p interpolation between the k-points): 68 s on 16 vCPUs (Intel Xeon)."]}}